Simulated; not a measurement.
{"formula": "ScMgInSn", "space_group": "Pmmm", "property": "plasma frequency and Fermi velocity", "method": {"name": "r²SCAN", "program": "The DFT code and BoltzTraP2 26.3.1", "known_error": "In our tests on 28 metals, its plasma frequencies missed the measured ones by 13% in the median and were mostly too high, most of all in the magnets Fe and FeSn, at 1.7 and 2.6 times the measured."}, "notes": ["BoltzTraP2 interpolated the bands from 2530 irreducible k-points. The sums over the Fermi surface are at 300 K, without spin–orbit coupling. The plasma frequency is Drude's, unscreened. All electrons are taken to have one mean free path λ, which isn't calculated. Correlations that make electrons heavier are left out."], "values": {"plasma_frequency_eV": 5.56, "rms_fermi_velocity_1e5_m_per_s": 7.5, "resistivity_times_mean_free_path_1e-16_ohm_m2": 12.6, "lowest_plasma_frequency_eV": 5.42, "highest_plasma_frequency_eV": 5.71, "resistivity_times_mean_free_path_along_best_axis_1e-16_ohm_m2": 11.9, "resistivity_times_mean_free_path_along_worst_axis_1e-16_ohm_m2": 13.1}, "structure": {"cell": {"a": 4.297, "b": 4.5, "c": 4.583}, "sites": [["Sc", "1a", 0, 0, 0], ["Mg", "1g", 0, 0.5, 0.5], ["In", "1d", 0.5, 0, 0.5], ["Sn", "1f", 0.5, 0.5, 0]], "relaxed_in": "r²SCAN", "starting_structure": "a calculated one from the Alexandria database"}, "ground_state": {"method": "r²SCAN", "program": "dft", "energy_above_hull_meV_per_atom": 41, "magnetic_order": "none"}, "notes_on_the_results": {"notes": ["The plasma frequency is 5.71 eV along a, 5.53 along b and 5.42 along c, with a root mean square of 5.56. On their own k-mesh, these sums have 0.46 states per eV and atom at the Fermi level.", "The resistivity times λ is 11.9 × 10⁻¹⁶ Ω m² along a, 13.0 along b and 13.1 along c, with a harmonic mean of 12.6."]}, "run_times": {"this_property": ["r²SCAN single point with band energies, 5 runs (4 atoms, 490 k-points): from 10 s (bands at 160 k-points) to 18 s (bands at 366 k-points) on 4 vCPUs (AMD EPYC), summing to 68 s.", "r²SCAN single point with band energies, 2 runs (4 atoms, 490 k-points): 9 s (bands at 952 k-points) and 15 s (bands at 2,530 k-points) on 16 vCPUs (AMD EPYC).", "BoltzTraP2, band interpolation and Boltzmann transport, 4 runs (4 atoms, 3 bands): from 7 s (160 irreducible k-points) to 46 s (2,530 irreducible k-points) on 4 vCPUs (AMD EPYC), summing to 76 s.", "Together these used 16 vCPU-minutes."]}}